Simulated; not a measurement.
{"formula": "Ba2FeUO6", "space_group": "Fm-3m", "property": "refractive index and optical absorption", "method": {"name": "r²SCAN+U by independent particles, moved to HSE06's gap, without excitons, local fields, phonons or spin–orbit coupling", "program": "dft", "known_error": "We have no test on magnets, and in our tests on 54 other crystals with direct gaps over 1.2 eV, it missed the refractive index measured below the gap by 3% on average."}, "notes": ["Spin–orbit coupling, which is left out, splits a partly filled f shell, and may change the gap and this spectrum markedly.", "The onsets share the error of HSE06's gap. We have no test on such magnets, and in our tests on four magnetic dioxides of actinides HSE06 missed the measured gap by 0.3 eV on average.", "The remaining notes are on the crystal's structure and ground state.", "The ground state's moments on uranium are the spins alone, without the orbital moments that spin–orbit coupling brings. The real moments on uranium, and their order, may be quite different, or they may vanish.", "In our tests on oxides, the gap in r²SCAN with a U missed measured ones by 0.5 eV on average, and was about as often too wide as too narrow.", "With spin–orbit coupling a gap in r²SCAN+U is usually too narrow, so it needn't be nearer the real one than the gap without.", "r²SCAN+U can choose the wrong magnetic order, or give one to a crystal that really has none."], "structure": {"cell": {"a": 8.382}, "sites": [["Ba", "8c", 0.25, 0.25, 0.25], ["Fe", "4a", 0, 0, 0], ["U", "4b", 0.5, 0.5, 0.5], ["O", "24e", 0.2438, 0, 0]], "relaxed_in": "r²SCAN+U (U = 2.5 eV on Fe and 1 eV on uranium)", "starting_structure": "a measured one from the Crystallography Open Database"}, "values": {"refractive_index_at_long_wavelengths": 2.13, "electronic_permittivity": 4.52, "refractive_index_at_589_nm": 2.19, "abbe_number": 25, "onset_of_direct_absorption_at_1_per_μm_eV": 4.13, "onset_above_band_gap_eV": 1.35, "onset_of_direct_absorption_at_10_per_μm_eV": 4.78, "direct_absorption_at_589_nm_per_μm": 0, "efficiency_of_an_ideal_solar_cell_0.5_μm_thick_by_direct_absorption_percent": 0.0}, "ground_state": {"method": "r²SCAN+U", "program": "dft", "energy_above_hull_meV_per_atom": 0, "magnetic_order": "ferromagnetic"}, "notes_on_the_results": {"notes": ["Every transition is moved up by 1.07 eV, which makes the least direct gap 3.93 eV, as in HSE06. The band gap in HSE06 is 2.79 eV, and without a phonon or the flip of a spin nothing is absorbed between the two.", "The transition across r²SCAN+U's least direct gap, at L, is forbidden or nearly so: its Kane energy 2|p|²/m is under 0.01 eV. The first transition at that point whose mean Kane energy is 1 eV or more lies 0.82 eV higher.", "Up to 11 eV, the mean ε₂, smoothed, has peaks of 5.3 at 5.4 eV, 5.0 at 6.4 eV and 5.6 at 9.1 eV.", "Sunlight (AM1.5G) offers 3.2 mA/cm² above the band gap of 2.79 eV, of which a film 500 nm thick on a mirror, with no reflection at its front, absorbs 0.0 by direct transitions. With only the radiative loss of a perfect absorber with that gap, a film's efficiency would be 0.0%.", "In a magnet one shift for all transitions is crude, and those within an ion's own shell, which colour many such crystals, are missing. With uranium, spin–orbit coupling could lower the edge by anything from almost nothing to about 1.2 eV, depending on which states form it. If p, d or f levels of uranium form a band edge, spin–orbit coupling mixes them, which can brighten a weak or forbidden transition, though not one that parity forbids. r²SCAN+U misplaces the f levels of uranium, so the transitions from or to them are unreliable."]}, "run_times": {"this_property": ["HSE06 single point, 2 runs (10 atoms, 4×4×4 k-mesh, spin-polarised): 24 to 46 s each on 16 vCPUs (AMD EPYC).", "PBEsol+U single point, 2 runs (10 atoms, 16 k-points, spin-polarised): 3 to 4 s each on 4 vCPUs (AMD EPYC).", "PBEsol+U search for the lowest filling of the orbitals (10 atoms, 16 k-points, spin-polarised, light settings): 13 s on 4 vCPUs (AMD EPYC).", "r²SCAN+U single point with independent-particle optics, 2 runs (10 atoms, 7×7×7 k-mesh, spin-polarised): 27 s (1 k-point for the optics, 44 empty bands) and 4.0 min (59 empty bands) on 4 vCPUs (AMD EPYC).", "Together these used 38 vCPU-minutes."]}}